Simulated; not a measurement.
{"formula": "TiNi3Zn2", "space_group": "P4/mmm", "property": "electric field gradients and quadrupole couplings", "method": {"name": "r²SCAN", "program": "our DFT code", "known_error": "In our tests on 74 crystals, none a known magnet or with a U, 83 quadrupole couplings lay typically 10% from the measured ones, but small ones can be far off, and in four salts with nearly degenerate d orbitals Fe's Mössbauer splittings were mostly 1.6 to 3 times too large."}, "notes": ["The gradients are for atoms at rest. Vzz is the tensor's principal value of largest size. A coupling is the size of eQVzz/h, for the isotope's tabulated quadrupole moment Q (Stone, IAEA, INDC(NDS)-0833, 2021). A site's number counts its element's sites in the structure's order.", "The gradients are those of the magnetic state, whose order, uneven filling of the orbitals or slight distortion can give a site a gradient or an asymmetry that the structure's symmetry forbids. Where it makes a site's atoms differ, the largest is given. An NQR line leaves out the hyperfine field of that order, which would split it."], "caution": "Some of these results are doubtful; see the notes after them.", "values": {"sites": {"Ti": {"Vzz_1e21_V_per_m2": -0.89, "asymmetry": 0.0, "isotope": "49Ti", "quadrupole_coupling_size_MHz": 5.33, "highest_NQR_line_MHz": 1.14}, "Ni1": {"Vzz_1e21_V_per_m2": 0.05, "asymmetry": 0.0, "isotope": "61Ni", "quadrupole_coupling_size_MHz": 0.211, "highest_NQR_line_MHz": 0.105}, "Ni2": {"Vzz_1e21_V_per_m2": -1.03, "asymmetry": 0.0, "isotope": "61Ni", "quadrupole_coupling_size_MHz": 4.04, "highest_NQR_line_MHz": 2.02}, "Zn": {"Vzz_1e21_V_per_m2": -0.4, "asymmetry": 0.0, "Vzz_axis": "along c", "isotope": "67Zn", "quadrupole_coupling_size_MHz": 1.18, "highest_NQR_line_MHz": 0.353}}}, "structure": {"cell": {"a": 2.73, "c": 9.737}, "sites": [["Ti", "1a", 0, 0, 0], ["Ni", "1d", 0.5, 0.5, 0.5], ["Ni", "2h", 0.5, 0.5, 0.1785], ["Zn", "2g", 0, 0, 0.3401]], "relaxed_in": "r²SCAN", "starting_structure": "a calculated one from the Alexandria database"}, "ground_state": {"method": "r²SCAN", "program": "our DFT code", "energy_above_hull_meV_per_atom": 62, "magnetic_order": "ferromagnetic", "kind_of_order_is_decided_in_this_method": false}, "notes_on_the_results": {"notes": ["The gradient at Ni1 and Ni2 is less sure than the known error says. In our repeats of gradients over 0.3 × 10²¹ V/m² that passed our other checks, our DFT code's and VASP's sizes differed by over a quarter at 17 of 48 sites of Ni and 12 of 44 of Ir, against 4% of all others.", "At Ti, Ni1 and Ni2, a coarser mesh of k-points may change the gradient by up to a quarter, or by 0.04 × 10²¹ V/m² where it is small.", "The remaining notes are on the crystal's structure and ground state.", "Another structure of this formula, one from Alexandria in space group P-3m1, lies 46 meV per atom below the crystal.", "The magnetic order is undecided, since the lowest states are too close to rank with confidence. DFT often gives a metal weak moments that the real one lacks, so this one's may not be real."]}, "run_times": {"this_property": ["Our DFT code, r²SCAN single point with electric field gradients, 2 runs (6 atoms, spin-polarised): 40 s (2,592 k-points) and 55 s (5,292 k-points) on 16 vCPUs (AMD EPYC)."]}}